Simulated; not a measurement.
{"formula": "RbScP2S7", "space_group": "C2", "property": "refractive index and optical absorption", "method": {"name": "r²SCAN+rVV10 by independent particles, moved to HSE06's gap, without excitons, local fields, phonons or spin–orbit coupling", "program": "dft", "known_error": "In our tests on 54 crystals with direct gaps over 1.2 eV, it missed the refractive index measured below the gap by 3% on average, while Abbe numbers were about a quarter too high, and absorption near the edge was often only half the measured."}, "notes": ["Local fields, which are strong in a molecule or a molecular ion, would lower the index most along its bonds, and can halve the birefringence.", "The onsets share the error of HSE06's gap. In our tests on 150 semiconductors to which it gave 1 to 4 eV, HSE06 missed the measured gap by 0.3 eV on average, and was up to about 1 eV too narrow in ionic ones.", "The remaining notes are on the crystal's structure and ground state.", "The gap in r²SCAN+rVV10 is typically 20 to 30% too narrow, by our tests."], "structure": {"cell": {"a": 8.711, "b": 9.855, "c": 6.413, "beta": 98.2}, "sites": [["Rb", "2a", 0, 0, 0], ["Sc", "2b", 0, 0.6114, 0.5], ["P", "4c", 0.1961, 0.2593, 0.5892], ["S", "2b", 0, 0.1287, 0.5], ["S", "4c", 0.1337, 0.4229, 0.7455], ["S", "4c", 0.1673, 0.6393, 0.2055], ["S", "4c", 0.2018, 0.7867, 0.6704]], "relaxed_in": "r²SCAN+rVV10", "starting_structure": "a calculated one from the Open Quantum Materials Database"}, "values": {"refractive_index_at_long_wavelengths": 2.21, "electronic_permittivity": 4.86, "refractive_index_at_589_nm": 2.31, "refractive_index_at_589_nm_by_polarisation": {"nearly perpendicular to the ab plane": 2.24, "along b": 2.31, "at 5° from a": 2.37}, "birefringence_at_long_wavelengths": 0.098, "birefringence_at_589_nm": 0.13, "abbe_number": 16, "onset_of_direct_absorption_at_1_per_μm_eV": 3.42, "onset_above_band_gap_eV": 0.29, "onset_of_direct_absorption_at_10_per_μm_eV": 3.86, "direct_absorption_at_589_nm_per_μm": 0, "efficiency_of_an_ideal_solar_cell_0.5_μm_thick_by_direct_absorption_percent": 2.0}, "ground_state": {"method": "r²SCAN+rVV10", "program": "dft", "energy_above_hull_meV_per_atom": 0, "magnetic_order": "none"}, "notes_on_the_results": {"notes": ["Every transition is moved up by 0.81 eV, which makes the least direct gap 3.13 eV, as in HSE06. That is also its band gap, to within 0.02 eV.", "The transition across r²SCAN+rVV10's least direct gap, at Γ, is weak: its Kane energy 2|p|²/m is 0.13 eV, as a mean over polarisations. The first transition at that point whose mean Kane energy is 1 eV or more lies 1.87 eV higher.", "Some polarisation reaches 1 per μm at 3.21 eV, and at 3.66 eV all of them do, a spread of 0.45 eV. The first polarisation lies along a and the last perpendicular to the ab plane, 86° apart.", "Up to 10 eV, the mean ε₂, smoothed by 0.1 eV, has peaks of 4.9 at 4.8 eV and 5.9 at 7.2 eV.", "Sunlight (AM1.5G) offers 1.3 mA/cm² above the band gap of 3.12 eV, of which a film 500 nm thick on a mirror, with no reflection at its front, absorbs 0.8. With only the radiative loss of a perfect absorber with that gap, a film's efficiency would be 2.0%."]}, "run_times": {"this_property": ["HSE06 single point with band energies (11 atoms, 36 k-points, bands at 6 k-points): 19 s on 16 vCPUs (AMD EPYC).", "r²SCAN+rVV10 single point with independent-particle optics (11 atoms, 75 k-points, 92 bands, k·p interpolation between the k-points): 57 s on 4 vCPUs (Intel Xeon).", "r²SCAN+rVV10 single point with independent-particle optics (11 atoms, 75 k-points, 1 k-point for the optics, 25 empty bands): 36 s on 4 vCPUs (Intel Xeon).", "Together these used 11 vCPU-minutes."]}}